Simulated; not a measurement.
{"property": "core-level binding energies and their shifts (XPS)", "surface": "bare Cu(111)", "species": "Sn(NMe2)4 (tetrakis(dimethylamido)tin), adsorbed whole. 2 of its N are each bonded to 1 Cu of the surface; its Sn is bonded to 2 Cu of the surface.", "structure_from": "r²SCAN+rVV10 in our DFT code relaxed it, after a search with a learned potential. It's the lowest structure found in which the adsorbate stays whole, but the search also met a lower product of a reaction. In that functional it lies at -2.51 eV from the clean slab and the free adsorbate.", "series": ["Core levels after adsorption of compounds of Sn on bare Cu(111), changing the ligands", "Core levels after adsorption of the compounds M(NMe2)4 on bare Cu(111), changing the central atom M", "Core levels after adsorption of Sn(NMe2)4 on the close-packed faces of bare metals, changing the metal", "Core levels after adsorption of Sn(NMe2)4 on the metals, nitrides and oxides that meet in selective deposition, changing the surface"], "slab": "The slab was cut from the bulk crystal, with 4 atomic layers. The lowest 2 are held at the bulk's places. Its pattern was then repeated in a wider cell. Here its cell has 108 Cu, Sn, 8 C, 4 N and 24 H in all, on 1.48 nm², which makes 0.67 of the added species per nm².", "definition": "A binding energy is the energy that takes one electron out of that atom's core shell, with the other electrons relaxed and the nuclei held, as in the main line of an X-ray photoelectron spectrum (XPS). It counts from the Fermi level. For a shift from a gas, the clean face's work function is added. A shift is this line less the other, so that a positive one is a higher binding energy. Its initial-state part is the change in the depth of the shell's Kohn–Sham level without a hole, and its final-state part is the rest, which is negative where the hole is better screened. Satellites, multiplets and vibrations are left out.", "method": "Plane-wave PAW DFT in VASP 6.6.1, in r²SCAN, RPBE and PBEsol, all on that one structure, with a cutoff of 450 eV, real-space projectors, Gaussian smearing of 0.15 eV, a shifted 3×3 mesh, and the Coulomb kernel cut off across the vacuum. The PAW files are Cu, Sn_d, C, N_GW and H. Each energy is the difference of two self-consistent total energies, with and without the hole (ΔSCF). The hole is spherical and has no spin, and the rest of the core is frozen. The runs have no spin. The electron goes to the Fermi level. Our own classical correction, for a charge and its mirror image with the calculated dipole, takes out the repulsion of the hole's periodic images. Charges are Bader's, from critic2, and count the hole's own. They're only a rough guide to a shift, since a hole makes its atom's basin swell, and the border between two atoms of one element moves easily. So a species' gain of Bader electrons overstates what the hole draws from the slab, most of all where its atom is bonded to the surface. A bond here is a distance within about 0.4 Å of the sum of two covalent radii.", "scale": "The calculation gives only differences, so each functional is made to match one measured line of each element, which no shift depends on: Sn 3d5/2 at 484.9 eV from the Fermi level in white tin (as given by the X-Ray Data Booklet); N 1s at 405.52 eV in NH3 gas (as given by Jana and Herbert, 2023); C 1s at 290.84 eV in CH4 gas (as given by Wang and Chong, 2025); Cu 2p3/2 at 932.7 eV from the Fermi level in copper (as given by the X-Ray Data Booklet).", "known_errors": "Our lab check was on faces of metals, clean and with atoms or small molecules. r²SCAN missed 19 measured shifts of the substrate's own top atoms by 0.07 eV on average, or 20% of their mean size (RPBE by 0.06 eV and PBEsol by 0.06 eV), and by 0.1 at most, and had the right sign in 15 of the 15 of 0.2 eV or more. It missed 34 binding energies by 0.20 eV on average, or 0.05% (RPBE by 0.26 eV and PBEsol by 0.27 eV), and by 0.7 at most. In a change of those from one species or surface to another it missed by 0.29 eV, or 23% of the changes' mean size. That met our own marks. It had no case like this one, with such a species on this sort of substrate, so these values' errors may be larger. The scale of Sn is set in a metallic crystal, and carries over to other materials less well. On such scales r²SCAN's binding energies of gases were off from measurements by -0.1 to +0.1 eV for Sn, -1.2 to -0.3 eV for Ti, -1.1 to -0.3 eV for Cr, +0.3 to +0.4 eV for Fe and +0.2 to +0.9 eV for Co (at most 0.3%), and no other element was tested. A distance between such a line and another element's has that error too, and shifts between like compounds should be surer. On the molecules by which we chose the PAW files, r²SCAN's shifts differed on average from those of all-electron PySCF, whose whole core relaxes, by 0.03 eV for Sn (1%; 5 molecules; 0.17 eV in the final-state part alone), 0.04 eV for N (1%; 8 molecules; 0.02 eV in the final-state part alone), 0.05 eV for C (1%; 10 molecules; 0.03 eV in the final-state part alone) and 0.09 eV for Cu (16%; 3 molecules; 0.10 eV in the final-state part alone). In tests on Al, Cu or Ru, a line moved by 0.02 eV on average and 0.07 at most with the holes twice as far apart, at the same coverage (6 holes, in PBEsol); by 0.01 eV on average and 0.02 at most with a finer k-mesh (6 holes, in PBEsol); by 0.04 eV on average and 0.14 at most with a cutoff of 600 eV and exact projectors (6 holes, in r²SCAN). At the top of a tall species the holes' distance moved one by 0.11 eV. No thicker slab of a metal was tested. No shift of a surface species from a free molecule was checked against measurements, and such a one also has the error of the face's vacuum level. The lines are for this coverage, and include the field of the species in the other cells. In three PBEsol tests outside metals, a quarter of the coverage moved a line by 0.14 to 0.37 eV, or 14 to 27% of the species' change to the vacuum level. A line also depends on its structure: bonds 0.02 Å shorter moved one molecule's Hf 4f by 0.22 eV.", "doubts_on_the_structure": ["It counts as whole, but has 1 Sn–N bond stretched by over 18%, and so has gone part of the way to a reaction."], "substrate": {"about": "Its own lines are of a hole in a supercell of 64 atoms of the bulk crystal, at the slab's calculated lattice. The scales' crystals have lattices of their own, so even a pure metal's line can differ a little from the one that sets its scale.", "binding_energy_eV": {"Cu 2p3/2": {"r²SCAN": 932.8, "RPBE": 932.81, "PBEsol": 932.81}}, "clean_face's_work_function_eV": {"r²SCAN": 4.85, "RPBE": 4.61, "PBEsol": 4.92}, "work_function_with_the_species_in_r²SCAN_eV": 4.23}, "lines": [{"line": "Sn 3d5/2", "atom": "Sn1", "which_is": "Sn in Sn(NMe2)4, bonded to 4 N, and to 2 Cu of the surface", "atoms_like_it_with_itself": 1, "bond_lengths_ang": {"N": [2.06, 2.06, 2.39, 2.4], "surface Cu": [2.7, 2.71]}, "height_over_the_clean_face's_outermost_heavy_atom_ang": 2.4, "binding_energy_eV": {"r²SCAN": 485.09, "RPBE": 485.06, "PBEsol": 484.99}, "shifts": [{"from": "free Sn(NMe2)4's Sn bonded to 4 N", "eV": {"r²SCAN": -1.54, "RPBE": -1.66, "PBEsol": -1.41}, "initial-state_part_in_r²SCAN_eV": 0.84, "final-state_part_in_r²SCAN_eV": -2.38}], "in_r²SCAN": {"bader_charge_without_and_with_the_hole_e": [1.61, 1.67], "species'_gain_of_bader_electrons_with_the_hole": 0.88, "correction_for_the_hole's_images_already_included_eV": -0.01}}, {"line": "N 1s", "atom": "N2", "which_is": "N in Sn(NMe2)4, bonded to 2 C and Sn, and to Cu of the surface", "atoms_like_it_with_itself": 2, "bond_lengths_ang": {"C": [1.46, 1.46], "Sn": [2.39], "surface Cu": [2.01]}, "height_over_the_clean_face's_outermost_heavy_atom_ang": 2.2, "binding_energy_eV": {"r²SCAN": 397.16, "RPBE": 397.25, "PBEsol": 397.4}, "shifts": [{"from": "free Sn(NMe2)4's N bonded to 2 C and Sn", "eV": {"r²SCAN": -1.36, "RPBE": -1.46, "PBEsol": -1.23}, "initial-state_part_in_r²SCAN_eV": 1.19, "final-state_part_in_r²SCAN_eV": -2.55}], "in_r²SCAN": {"bader_charge_without_and_with_the_hole_e": [-1.17, -1.18], "species'_gain_of_bader_electrons_with_the_hole": 0.69, "correction_for_the_hole's_images_already_included_eV": -0.01}}, {"line": "C 1s", "atom": "C3", "which_is": "C in Sn(NMe2)4, bonded to 3 H and N", "atoms_like_it_with_itself": 8, "bond_lengths_ang": {"H": [1.09, 1.1, 1.1], "N": [1.45]}, "height_over_the_clean_face's_outermost_heavy_atom_ang": 5.0, "doubt": "The hole draws much of an electron from the slab, although it lies over 4 Å above the surface. That state may be weak in a spectrum, whose main line would then lie higher.", "binding_energy_eV": {"r²SCAN": 285.18, "RPBE": 285.21, "PBEsol": 285.18}, "shifts": [{"from": "free Sn(NMe2)4's C bonded to 3 H and N", "eV": {"r²SCAN": -0.94, "RPBE": -1.06, "PBEsol": -0.84}, "initial-state_part_in_r²SCAN_eV": 0.62, "final-state_part_in_r²SCAN_eV": -1.56}], "in_r²SCAN": {"bader_charge_without_and_with_the_hole_e": [0.38, -0.76], "species'_gain_of_bader_electrons_with_the_hole": 0.61, "range_of_the_like_atoms'_initial-state_shifts_from_this_one_eV": [0.0, 0.23], "correction_for_the_hole's_images_already_included_eV": -0.15}}, {"line": "N 1s", "atom": "N4", "which_is": "N in Sn(NMe2)4, bonded to 2 C and Sn", "atoms_like_it_with_itself": 2, "bond_lengths_ang": {"C": [1.44, 1.45], "Sn": [2.06]}, "height_over_the_clean_face's_outermost_heavy_atom_ang": 3.8, "binding_energy_eV": {"r²SCAN": 397.2, "RPBE": 397.25, "PBEsol": 397.39}, "shifts": [{"from": "free Sn(NMe2)4's N bonded to 2 C and Sn", "eV": {"r²SCAN": -1.32, "RPBE": -1.46, "PBEsol": -1.23}, "initial-state_part_in_r²SCAN_eV": 0.58, "final-state_part_in_r²SCAN_eV": -1.9}], "in_r²SCAN": {"bader_charge_without_and_with_the_hole_e": [-1.27, -1.19], "species'_gain_of_bader_electrons_with_the_hole": 0.64, "correction_for_the_hole's_images_already_included_eV": -0.06}}, {"line": "Cu 2p3/2", "atom": "Cu5", "which_is": "surface Cu bonded to 9 Cu, and to N of the species", "atoms_like_it_with_itself": 2, "bond_lengths_ang": {"Cu": "2.51 to 2.66", "species N": [2.01]}, "height_over_the_clean_face's_outermost_heavy_atom_ang": 0.2, "binding_energy_eV": {"r²SCAN": 932.49, "RPBE": 932.5, "PBEsol": 932.51}, "shifts": [{"from": "the substrate's own line", "eV": {"r²SCAN": -0.32, "RPBE": -0.31, "PBEsol": -0.3}, "initial-state_part_in_r²SCAN_eV": -0.12, "final-state_part_in_r²SCAN_eV": -0.2}], "in_r²SCAN": {"bader_charge_without_and_with_the_hole_e": [0.2, 0.69], "correction_for_the_hole's_images_already_included_eV": 0.0}}, {"line": "Cu 2p3/2", "atom": "Cu6", "which_is": "surface Cu bonded to 9 Cu, and to Sn of the species", "atoms_like_it_with_itself": 2, "bond_lengths_ang": {"Cu": "2.49 to 2.58", "species Sn": [2.71]}, "height_over_the_clean_face's_outermost_heavy_atom_ang": 0.0, "binding_energy_eV": {"r²SCAN": 932.78, "RPBE": 932.78, "PBEsol": 932.77}, "shifts": [{"from": "the substrate's own line", "eV": {"r²SCAN": -0.02, "RPBE": -0.03, "PBEsol": -0.04}, "initial-state_part_in_r²SCAN_eV": -0.1, "final-state_part_in_r²SCAN_eV": 0.08}], "in_r²SCAN": {"bader_charge_without_and_with_the_hole_e": [-0.08, 0.41], "correction_for_the_hole's_images_already_included_eV": 0.0}}], "agreement_of_the_functionals": {"shifts_whose_sign_they_agree_on": 5, "shifts_whose_sign_they_disagree_on": 0, "other_shifts_within_0.1_eV_of_zero_in_one_or_more": 1, "their_mean_span": "0.16 eV, or 17% of the shifts' mean size"}, "clean_face's_top_atoms'_binding_energies_in_r²SCAN_eV": ["Cu bonded to 9 Cu, 0.0 Å deep: 932.48", "Cu bonded to 12 Cu, 2.0 Å deep: 932.77"], "structure": {"about": "In Å, with z along the outward normal. The atoms with lines are numbered, and the rest of the species and the slab's nearest atoms follow.", "cell_ang": [[13.081, 0.0, 0.0], [-6.541, 11.329, 0.0], [0.0, 0.0, 22.0]], "atoms": ["Sn1 0.00 0.00 0.00", "N2 1.16 -2.09 -0.21", "C3 0.97 1.33 2.59", "N4 -1.39 -0.70 1.35", "Cu5 1.13 -1.94 -2.21", "Cu6 -1.09 -0.64 -2.40", "N 1.39 0.71 1.35", "C 2.72 1.13 0.98", "H 1.19 2.40 2.61", "H 1.49 0.88 3.44", "H -0.10 1.19 2.75", "H 3.02 0.72 0.01", "H 3.46 0.80 1.72", "H 2.81 2.23 0.90", "C 2.48 -2.16 0.42", "C 0.36 -3.19 0.31", "H 3.14 -1.38 0.04", "H 2.96 -3.13 0.20", "H 2.40 -2.05 1.51", "H 0.39 -3.23 1.41", "H -0.69 -3.10 0.01", "H 0.73 -4.17 -0.05", "C -2.48 2.17 0.42", "N -1.16 2.09 -0.21", "C -0.36 3.20 0.31", "H -3.14 1.38 0.04", "H -2.41 2.06 1.51", "H -2.97 3.13 0.20", "H 0.69 3.10 0.00", "H -0.40 3.24 1.40", "H -0.73 4.17 -0.06", "C -0.97 -1.31 2.59", "C -2.72 -1.13 0.98", "H 0.10 -1.18 2.75", "H -1.19 -2.39 2.62", "H -1.49 -0.86 3.45", "H -3.01 -0.72 0.01", "H -3.46 -0.79 1.72", "H -2.81 -2.23 0.90", "Cu -1.13 1.93 -2.21", "Cu -1.09 4.44 -2.43", "Cu 1.09 -4.46 -2.43", "Cu -1.13 -3.17 -2.43", "Cu 1.12 3.16 -2.43", "Cu -1.80 0.65 -4.41", "Cu -1.81 -1.87 -4.44", "Cu 0.38 -0.65 -4.42", "Cu 1.09 0.62 -2.40", "Cu 3.30 -3.18 -2.42", "Cu -3.28 -1.89 -2.40", "Cu -3.31 0.61 -2.43", "Cu 3.30 -0.62 -2.43", "Cu 2.52 -1.89 -4.41", "Cu 0.37 -3.13 -4.40", "Cu 9.77 3.16 -2.42", "Cu 3.27 1.88 -2.40", "Cu 1.10 5.67 -2.42", "Cu -1.10 -5.68 -2.42", "Cu -7.62 -1.89 -2.41", "Cu 7.61 1.88 -2.41", "Cu 5.46 0.62 -2.40", "Cu -5.46 -0.64 -2.40", "Cu 0.34 1.88 -4.41"]}, "run_times": ["the ground state of a slab in VASP, in PBEsol and then RPBE and then r²SCAN (145 atoms): 5,995 s on 16 vCPUs (AMD EPYC).", "a core hole of a slab in VASP, in PBEsol and then RPBE and then r²SCAN, 6 runs (145 atoms): 3,918 to 15,375 s each on 16 vCPUs (AMD EPYC, Intel Xeon)."]}